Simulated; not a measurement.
{"formula": "Ti4Nb2In3", "space_group": "C2/m", "property": "altermagnetism and spin splitting", "method": {"name": "r²SCAN", "program": "dft", "known_error": "Its classing of a given order agreed with a second analysis for all 137 antiferromagnets in our tests, so it is as sure as the calculated order and structure."}, "caution": "The crystal's structure or ground state is in some doubt; see the notes after the results.", "structure": {"cell": {"a": 14.385, "b": 3.265, "c": 7.738, "beta": 110.84}, "sites": [["Ti", "4i", 0.2001, 0, 0.3298], ["Ti", "4i", 0.4582, 0, 0.6663], ["Nb", "4i", 0.3268, 0, 0.997], ["In", "2a", 0, 0, 0], ["In", "4i", 0.1328, 0, 0.6623]], "relaxed_in": "r²SCAN", "starting_structure": "a calculated one from the Alexandria database"}, "values": {"is_altermagnet": false, "largest_spin_moment_within_a_sphere_μB": 0.96}, "ground_state": {"method": "r²SCAN", "program": "dft", "energy_above_hull_meV_per_atom": 74, "magnetic_order": "antiferromagnetic"}, "notes_on_the_results": {"notes": ["In the calculated order, spins are opposed in half of the Ti1–Ti2 pairs at 2.81 Å and in half of the Ti1–Ti1 pairs at 3.00 Å. An element's sites are numbered as they come in the structure. The real crystal's pattern can be another.", "It isn't an altermagnet, since a translation takes one spin's atoms to the other's, which makes the two spins' bands the same at every k-point. None of the orders that were searched is one.", "The remaining notes are on the crystal's structure and ground state.", "Only some starts reach its moments, and DFT often gives such a metal moments that the real one lacks, so this one's may not be real.", "In its magnetic order, a distortion strains the crystal by up to 0.3% and shifts atoms by up to 0.02 Å, which is averaged out in the structure that is given."]}}